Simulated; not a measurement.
{"formula": "ErAu", "space_group": "Pm-3m", "property": "relaxed structure and ground state", "method": {"name": "r²SCAN0", "program": "our DFT code", "in_general": "The crystal is relaxed with density functional theory in our DFT code, a plane-wave PAW code, using r²SCAN0, a hybrid of r²SCAN with a quarter of exact exchange, with spin. DFT starts from a learned potential's guess (PET-MAD or PET-OMat) where that lies near the starting structure, and from the starting structure too where the guess goes far. A few collinear magnetic orders are tried wherever a moment survives, and the relaxation keeps the starting symmetry unless such an order lowers it. All this is at 0 K, for perfectly ordered crystals, without zero-point energy, spin–orbit coupling, a Hubbard U or long-range dispersion forces. Here r²SCAN relaxes each crystal first and searches its magnetic orders. r²SCAN0 then relaxes it again on a coarser k-mesh, and its energy is corrected to the usual mesh by the change that r²SCAN shows between the two. In HSE06, where we tested it, that leaves an error of about 2 meV per atom in an insulator, and up to 20 in a metal. Where both functionals give a crystal no moments and a gap of over 0.15 eV, and r²SCAN shows that the coarser mesh displaces its structure, that is corrected in the same way.", "caveats": ["Holding 4f in the core can leave false steps in formation energy against La and Lu, which keep it in the valence. We haven't measured them in r²SCAN0. A frozen 4f shell overstates the lanthanides' contraction. In our r²SCAN tests against measured cells, insulators' volumes were typically 2% too large with Pr or Nd and 1 to 2% too small with Dy to Tm, against 0.5% too large with Y, La or Lu.", "Our PAW files hold the 4f electrons of Er in the core, as those of a trivalent ion, so its 4f moments and levels are left out unless a method treats that shell by name."]}, "notes": ["Er is calculated as trivalent, with its 4f electrons held in the core, so their moment and levels are left out. Its PAW file is pslibrary's, regenerated by Quantum ESPRESSO 7.5's atomic code with an added f projector that was set by agreement with VASP.", "Holding 4f in the core can leave false steps in formation energy against La and Lu, which keep it in the valence. We haven't measured them in r²SCAN0. A frozen 4f shell overstates the lanthanides' contraction. In our r²SCAN tests against measured cells, insulators' volumes were typically 2% too large with Pr or Nd and 1 to 2% too small with Dy to Tm, against 0.5% too large with Y, La or Lu.", "r²SCAN0 began from r²SCAN's result, and ran on a coarser k-mesh. Its energy is corrected to the usual mesh by the change that r²SCAN shows between the two, which in a metal leaves it uncertain by 5 to 20 meV per atom."], "structure": {"cell": {"a": 3.533}, "sites": [["Er", "1a", 0, 0, 0], ["Au", "1b", 0.5, 0.5, 0.5]], "relaxed_in": "r²SCAN0", "starting_structure": "a measured one from the Crystallography Open Database", "before_relaxation": {"space_group": "Pm-3m", "cell": {"a": 3.535}, "sites": [["Er", "1a", 0, 0, 0], ["Au", "1b", 0.5, 0.5, 0.5]]}}, "values": {"volume_Å3_per_atom": 22.05, "density_g_per_cm3": 13.71, "formation_energy_eV_per_atom": -0.943, "band_gap_eV": 0.0, "magnetic_order_without_4f_moments": "none"}, "measured": ["Measured at an unlisted temperature: a = 3.535 Å (McMasters et al., Journal of the Less Common Metals, 1971; COD 1510124). The relaxed volume is 0.2% smaller."], "notes_on_the_results": {"notes": ["Relaxed ErAu: space group Pm-3m, 2 atoms in the primitive cell, 22.05 Å³ per atom, 13.71 g/cm³", "Neighbours: Er has 8 Au at 3.06 Å and 6 Er at 3.53 Å. Au has 8 Er at 3.06 Å and 6 Au at 3.53 Å.", "Formation energy: −0.943 eV per atom, from hcp Er (space group P6_3/mmc, with weak ferromagnetic 5d moments in r²SCAN0) and fcc Au (space group Fm-3m).", "Magnetism: no moments. Er's 4f moment is left out, since its 4f electrons are held in the core. No lower state with moments came from a search in r²SCAN.", "r²SCAN had relaxed the crystal to 22.10 Å³ per atom.", "Band gap (r²SCAN0): none, so it is a metal."]}, "run_times": {"this_calculation": ["Our DFT code, r²SCAN single point, 6 runs (2 atoms): from 2 s (256 k-points, spin-polarised) to 5 s (1,372 k-points, spin-polarised, light settings) on 4 vCPUs (AMD EPYC), summing to 18 s.", "Our DFT code, r²SCAN relaxation, 2 runs (2 atoms): 12 s (2,048 k-points, 6 steps) and 13 s (4,394 k-points, 4 steps) on 4 vCPUs (AMD EPYC).", "Our DFT code, r²SCAN0 relaxation (2 atoms, 11×11×11 k-mesh, 4 steps): 2.7 min on 16 vCPUs (AMD EPYC).", "Together these used 46 vCPU-minutes."]}}